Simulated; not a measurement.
{"property": "binding of a point defect to a dislocation", "host": "SiC", "host_structure": "4H", "dislocation": "basal 30° Shockley partial", "burgers_vector": "1/3⟨1-100⟩, 1.78 Å long", "line": "⟨11-20⟩", "glide_plane": "(0001)", "core": "Si core", "form": "glide set, with its core atoms paired along the line", "defect": "Cu in place of Si", "series": ["Substitutes for Si, and its vacancy, at the basal 30° Shockley partial (Si core) in 4H-SiC, by defect", "Cu in place of Si at the dislocations of 4H-SiC, by dislocation"], "definition": "The defect's energy in the perfect crystal less that at its best place found at the core, each over the same cell without it, so that a positive value means attraction. The defect is defined by the atoms added and removed, and may take any shape. The main value has the Fermi level at the middle of each method's own gap, and on each side the charge that HSE06 makes stable there, among those found. The cores' own bands keep their filling.", "cell": "A periodic cell of 896 atoms, 12.3 Å long along the line, has two straight dislocations of opposite sign, joined by a ribbon of single Shockley stacking fault. Each lies 17 Å from the nearest other, and the cell was strained to cancel its mean stress, except along the line. The two cores are chemically unlike. One dislocation takes the defect.", "method": "Plane-wave PAW DFT in our DFT code, at 0 K, with no vibrations or spin–orbit coupling. Every run has a cutoff of 330 eV (the middle of its fade, and below the program's default for many elements) and Gaussian smearing of 0.01 eV. r²SCAN relaxed the structures, at its own lattice. The values in HSE06 and a dielectric-dependent r²SCAN hybrid (15.1% exact exchange, which is 1/ε∞ in r²SCAN) are single points on those. Each supercell's energy follows our DFT code's search for lower electronic states, magnetic ones included. The reference is a perfect supercell of 896 atoms with the same length along the line. Forces are under 0.02 eV/Å, at the k-point (¼, ¼, ¼). Charged cells have Kumagai and Oba's correction, with r²SCAN's static permittivity (a mean of 10.0), and the two cells are aligned by the potential at the atoms farthest from the cores. A charge counts only where our own test finds its carriers bound to the defect, and not spread through the cell or along a core. A carrier that only a hybrid's own relaxation would trap is missed.", "search": "At the core the learned potential PET-MAD made 62 relaxations, from unlike sites and from random leaps. At each charge of the main search another learned potential relaxed 41 starts. DFT relaxed 21 structures: the lowest of those and some sites picked for their strain or bonding, and at other charges its own lowest and some with a bond opened, and some for their likeness to the crystal's best. The perfect crystal was searched likewise, with 15 in DFT.", "known_errors": "This kind of calculation missed its small check against measurements. In Si, r²SCAN binds neutral O 44% and neutral B 90% more strongly than measured, and neutral Au 53% more weakly, though measurements average over sites. A weaker check of sites, mostly against images of nitride alloys, passed with 9 of 10: in eight cases in GaN, AlN and diamond (four from one experiment) r²SCAN puts the solute on the observed side of the core, as its size alone would, and in GaN it picks the dislocation that gathers more Al, but not the one that gathers more Mg. Binding energies in other hosts, and the charge levels, are unchecked. In 15 repeats, a cell with 1.8 times the atoms changed r²SCAN's binding by 0.025 eV (3%) on average, and by up to 0.08 eV (20%) for a charged dopant in GaAs. In 5, a longer line changed it by 0.016 eV (1%) on average. In 29 random cases, two searches from different seeds, one twice as wide and neither with exchanges of atoms, gave main values within 0.05 eV in 25. For a vacancy and an interstitial in SiC they differed by 0.6 and 0.7 eV (19 and 66%). In 6 cases the energy at some charge differed by over 0.1 eV, so the other charges and the levels are less sure. On 67 bindings in 14 semiconductors, r²SCAN in VASP differed by 0.024 eV (2%) on average, and at most by 0.18 eV (43%), for Cu in InP. That leaves out five in which VASP ended in another spin state, and those in which it gave no value. In 58 tests of r²SCAN, PBEsol and RPBE on small cells, these settings gave forces within 0.5% of those at 600 eV with the default cores.", "charge": {"at_the_core": 0, "in_the_perfect_crystal": -1}, "binding_energy_eV": {"r²SCAN": 2.11, "HSE06": 2.36, "dielectric-dependent r²SCAN hybrid": 2.26}, "agreement": "All find attraction. They span 0.25 eV, or 11% of their mean size.", "by_charge": {"+3": {"r²SCAN at the core": "3 C at 1.87–1.98 Å, 0.0 μB, but not stable while the clean core is neutral, so the core itself may hold these carriers", "r²SCAN in the perfect crystal": "leaves holes in a band"}, "+2": {"r²SCAN at the core": "3 C at 1.86–1.98 Å, 1.0 μB, but not stable while the clean core is neutral, so the core itself may hold these carriers", "r²SCAN in the perfect crystal": "not calculated"}, "+1": {"r²SCAN at the core": "3 C at 1.87–1.98 Å, 0.0 μB", "r²SCAN in the perfect crystal": "4 C at 1.99–2.00 Å, 2.0 μB", "binding_eV": {"r²SCAN": 2.96, "HSE06": 3.41}}, "0": {"r²SCAN at the core": "3 C at 1.89–1.98 Å, 1.0 μB", "r²SCAN in the perfect crystal": "4 C at 2.00–2.01 Å, 3.0 μB", "binding_eV": {"r²SCAN": 2.45, "HSE06": 2.69}}, "−1": {"r²SCAN at the core": "3 C + 1 Si at 1.91–2.45 Å, 0.0 μB", "r²SCAN in the perfect crystal": "4 C at 1.99–2.02 Å, 2.0 μB", "binding_eV": {"r²SCAN": 2.06, "HSE06": 2.22}}, "−2": {"r²SCAN at the core": "3 C + 1 Si at 1.94–2.38 Å, 1.0 μB", "r²SCAN in the perfect crystal": "4 C at 2.01–2.03 Å, 1.0 μB", "binding_eV": {"r²SCAN": 1.19, "HSE06": 1.17}}, "−3": {"r²SCAN at the core": "4 C at 2.02–2.05 Å, 0.0 μB, but not stable while the clean core is neutral, so the core itself may hold these carriers", "r²SCAN in the perfect crystal": "4 C at 2.03–2.05 Å, 0.0 μB"}}, "charge_levels": {"about": "Transitions between the charges that count, in eV above the perfect crystal's valence edge, so with no shallow, hydrogen-like ones. HSE06 has only the charges that r²SCAN makes stable in or near its gap, at the core or in the crystal. The core's are given only within the window in which the clean core stays neutral, as judged by the clean array's bands and by opening a bond to trap two carriers.", "r²SCAN": {"crystal's_gap": 2.61, "in_the_perfect_crystal": {"+1/0": 0.02, "0/−1": 0.97, "−1/−2": 1.63, "−2/−3": 2.35}, "window": [0.44, 2.44], "at_the_core": {"+1/0": 0.53, "0/−1": 1.36}, "binding_eV_with_the_Fermi_level_at_the_window's_ends": [2.54, 1.17]}, "HSE06": {"crystal's_gap": 3.14, "in_the_perfect_crystal": {"+1/0": 0.05, "0/−1": 1.23, "−1/−2": 1.87, "−2/−3": 2.77}, "window": [0.72, 2.96], "at_the_core": {"+1/0": 0.76, "0/−1": 1.71, "−1/−2": 2.92}, "binding_eV_with_the_Fermi_level_at_the_window's_ends": [2.74, 0.98]}}, "by_place": {"about": "r²SCAN's binding at each unlike place that it relaxed, with the charge −1 there and in the perfect crystal. The crystal has hexagonal and cubic sites, and the reference is the lower, so a place of the other sort includes their difference.", "columns": ["x from the core's middle (Å)", "y", "the clean site's volume (% over the crystal's)", "nearest atoms", "binding (eV)"], "rows": [[0.1, 0.4, 11.6, "3 C + 1 Si at 1.91–2.45 Å, with 0 μB, for 2 in the crystal", 2.06], [0.1, 0.4, 11.1, "3 C at 1.92–1.99 Å, with 0 μB, for 2 in the crystal", 1.99], [0.8, 2.7, -4.7, "4 C at 1.98–2.06 Å, with 0 μB, for 2 in the crystal", 0.58], [11.6, 7.8, -0.7, "4 C at 1.98–2.04 Å", -0.04, "between the dislocations"]]}, "structures_in_r²SCAN": {"about": "Of the main states. Atoms are given in Å from the guest, with z along the line, and at the core y normal to (0001). The crystal's nearest neighbours are 1.89 Å apart. A Löwdin charge depends on its basis, and suits only a comparison of the two places.", "clean_core": {"period_ang": 6.16, "in_6.16_ang_of_line": {"rings_of_3_4_5_or_7_atoms": {"5": 3}, "atoms_without_their_four_usual_neighbours": {"Si bonded to 3 C and 1 Si": 2}}, "shortest_and_longest_bonds_ang": {"Si–C": [1.83, 1.99], "Si–Si": [2.36, 2.36]}, "least_and_greatest_bond_angle_deg": [91, 124]}, "at_the_core": {"ang_from_the_core's_middle": 0.3, "side": "level with its middle", "clean_site's_Voronoi_volume_percent_over_the_crystal's": 11.6, "clean_site's_neighbours": {"C": 3, "Si": 1}, "electron's_potential_energy_at_the_clean_site_over_the_far_atoms'_eV": 0.46, "nearest_atoms": "3 C at 1.89–1.98 Å", "ang_off_its_site": 0.26, "host_atoms_that_moved_over_0.3_bonds": 0, "Lowdin_charge_e": 0.98, "moment_added_to_the_cell_muB": 1.0, "guest's_Hirshfeld_moment_muB": 0.34, "atoms": ["Cu 0.00 0.00 0.00", "C -1.73 -0.71 0.27", "C 1.71 -0.72 -0.49", "C -0.02 1.98 -0.14", "Si 2.50 -0.07 1.06", "Si -0.07 0.10 2.74", "Si -2.48 -0.05 -1.35", "Si -1.41 -2.55 0.47", "Si 0.87 2.51 1.35", "Si 1.41 -2.55 -0.73", "Si -1.78 2.48 0.00", "C 1.54 -0.70 2.59", "Si -2.60 -0.06 1.72", "Si 0.86 2.48 -1.69", "Si 2.54 -0.08 -1.97", "C -0.43 -3.15 -1.01", "C -1.56 -0.67 -2.88"]}, "in_the_perfect_crystal": {"nearest_atoms": "4 C at 1.99–2.02 Å", "ang_off_its_site": 0.05, "host_atoms_that_moved_over_0.3_bonds": 0, "Lowdin_charge_e": 1.12, "moment_added_to_the_cell_muB": 2.0, "guest's_Hirshfeld_moment_muB": 0.62, "charge_correction_eV": 0.07, "atoms": ["Cu 0.00 0.00 0.00", "C 0.01 1.99 0.00", "C -0.93 -0.75 -1.62", "C -0.93 -0.75 1.62", "C 1.88 -0.74 0.00", "Si -0.87 2.48 -1.52", "Si -0.87 2.48 1.52", "Si 1.76 2.49 0.00", "Si -2.65 -0.05 -1.53", "Si -2.65 -0.05 1.54", "Si 0.00 -0.05 -3.06", "Si 0.00 -0.05 3.06", "Si 2.66 -0.05 -1.53", "Si 2.66 -0.05 1.53", "Si -0.88 -2.58 -1.54", "Si 1.78 -2.58 0.00", "Si -0.88 -2.58 1.54"]}}, "run_times": ["r²SCAN relaxation of the host alone in the dipole's cell, with a search for lower electronic states, in our DFT code (896 atoms): 552 s on 32 vCPUs (AMD EPYC).", "a search of a defect's sites and shapes, with the learned potential PET-MAD, 2 runs (896 atoms): 291 to 318 s each on 16 vCPUs (AMD EPYC, Intel Xeon).", "r²SCAN relaxation of the defect in the dipole's cell, with a search for lower electronic states, in our DFT code, 13 runs (896 atoms): 1,263 to 10,164 s each on 32 vCPUs (AMD EPYC, Intel Xeon).", "relaxations with a learned potential, and not DFT, 12 runs (896 atoms): 7 to 19 s each on one shared H100.", "r²SCAN relaxation of the defect in the dipole's cell, with a search for lower electronic states, in our DFT code, 8 runs (896 atoms): 52 to 158 s each on one H100.", "HSE06 single point of the defect in the dipole's cell, with a search for lower electronic states, in our DFT code, 6 runs (896 atoms): 81 to 107 s each on one H100.", "HSE06 single point of the host alone in the dipole's cell, with a search for lower electronic states, in our DFT code (896 atoms): 57 s on one H200.", "r²SCAN relaxation of carriers that the clean core traps, in the dipole's cell, with a search for lower electronic states, in our DFT code, 2 runs (896 atoms): 548 to 551 s each on 32 vCPUs (AMD EPYC).", "HSE06 single point of carriers that the clean core traps, in the dipole's cell, with a search for lower electronic states, in our DFT code (896 atoms): 56 s on one H200.", "dielectric-dependent r²SCAN hybrid single point of the defect in the dipole's cell, with a search for lower electronic states, in our DFT code (896 atoms): 124 s on one H100.", "dielectric-dependent r²SCAN hybrid single point of the host alone in the dipole's cell, with a search for lower electronic states, in our DFT code (896 atoms): 78 s on one H200.", "r²SCAN relaxation of the host alone in the perfect supercell, with a search for lower electronic states, in our DFT code (896 atoms): 455 s on 32 vCPUs (AMD EPYC).", "r²SCAN relaxation of the defect in the perfect supercell, with a search for lower electronic states, in our DFT code, 13 runs (896 atoms): 853 to 10,188 s each on 32 vCPUs (AMD EPYC, Intel Xeon).", "r²SCAN relaxation of the defect in the perfect supercell, with a search for lower electronic states, in our DFT code, 2 runs (896 atoms): 256 to 258 s each on one H100.", "HSE06 single point of the defect in the perfect supercell, with a search for lower electronic states, in our DFT code, 5 runs (896 atoms): 80 to 167 s each on one H100.", "HSE06 single point of the host alone in the perfect supercell, with a search for lower electronic states, in our DFT code (896 atoms): 61 s on one H200.", "dielectric-dependent r²SCAN hybrid single point of the defect in the perfect supercell, with a search for lower electronic states, in our DFT code (896 atoms): 147 s on one H100.", "dielectric-dependent r²SCAN hybrid single point of the host alone in the perfect supercell, with a search for lower electronic states, in our DFT code (896 atoms): 88 s on one H100.", "r²SCAN relaxation of the host after the guest has left, in the dipole's cell, with a search for lower electronic states, in our DFT code (896 atoms): 40 s on one H100."]}